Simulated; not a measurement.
{"formula": "Na4Au2BiP", "space_group": "Amm2", "property": "effective masses", "method": {"name": "r²SCAN without spin–orbit coupling or phonons, as the bare bands' conductivity masses, averaged over each edge's carriers at 300 K", "program": "The DFT code and BoltzTraP2 26.3.1", "known_error": "Without spin–orbit coupling, masses in compounds of Tl, Pb, Bi, Po or At can be far off, and in our tests on two lead chalcogenides were about four times the measured ones or more."}, "notes": ["A carrier's mass is the harmonic mean over directions.", "The distance to the next band is the least at one k-point, among the states within 0.1 eV of the edge.", "Spin–orbit coupling on its heavy atoms can change the masses markedly.", "Coordinates of k are in the reciprocal axes of the conventional cell.", "The remaining notes are on the crystal's structure and ground state.", "The ground state's two gaps alone don't show whether spin–orbit coupling has inverted the bands.", "Without spin–orbit coupling, the gap in r²SCAN of a compound of Pb, Bi or Po can be far wider than the real one, as it is in PbTe and Bi₂Te₃.", "With spin–orbit coupling a gap in r²SCAN is usually too narrow, unless the bands are inverted, so it needn't be nearer the real one than the gap without."], "caution": "Some of these results are doubtful; see the notes after them.", "values": {"electron_mass_mₑ": 0.19, "electron_masses_by_direction_mₑ": {"along a": 0.081, "along b": 0.51, "along c": 0.64}, "electron_density_of_states_mass_mₑ": 0.46, "effective_density_of_conduction_states_at_300_K_per_cm3": 7.8e+18, "conduction_bottom_at": "Γ", "distance_to_the_next_conduction_band_eV": 0.33, "hole_mass_mₑ": 0.36, "hole_masses_by_direction_mₑ": {"along a": 0.14, "along c": 1.4, "along b": 1.6}, "hole_density_of_states_mass_mₑ": 1.4, "effective_density_of_valence_states_at_300_K_per_cm3": 3.9e+19, "valence_top_at": "zone-boundary point k = (0, 1, 0)", "distance_to_the_next_valence_band_eV": 0.06}, "structure": {"cell": {"a": 5.776, "b": 9.06, "c": 7.382}, "sites": [["Na", "4d", 0, 0.1745, 0], ["Na", "4e", 0.5, 0.1866, 0.3028], ["Au", "4c", 0.2499, 0, 0.6931], ["Bi", "2a", 0, 0, 0.371], ["P", "2b", 0.5, 0, 0.9512]], "relaxed_in": "r²SCAN", "starting_structure": "a calculated one from the Open Quantum Materials Database"}, "ground_state": {"method": "r²SCAN", "program": "dft", "energy_above_hull_meV_per_atom": 18, "magnetic_order": "none"}, "notes_on_the_results": {"notes": ["The conduction band comes within 0.02 eV of its bottom at the zone-boundary point k = (0, 1, 0) too.", "Spin–orbit coupling may invert these bands, which would make these masses false."]}, "run_times": {"this_property": ["r²SCAN single point with band energies (8 atoms, 144 k-points, bands at 58 k-points): 31 s on 4 vCPUs (Intel Xeon).", "r²SCAN single point with band energies, 5 runs (8 atoms, 144 k-points): from 16 s (bands at 281 k-points) to 37 s (bands at 320 k-points) on 16 vCPUs (Intel Xeon), summing to 1.9 min.", "BoltzTraP2, band interpolation and Boltzmann transport (8 atoms, 4 bands, 811 irreducible k-points): 24 s on 4 vCPUs (Intel Xeon).", "Together these used 34 vCPU-minutes."]}}